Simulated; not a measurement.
{"formula": "SrI3", "space_group": "P-1", "property": "relaxed structure and formation energy", "method": {"name": "r²SCAN+rVV10", "program": "our DFT code"}, "notes": ["A learned potential took the relaxation's first steps, and DFT finished it. No distortion of lower symmetry was looked for, except any that an order of spins or orbitals brings, so the crystal may be unstable against one.", "The values with spin–orbit coupling rest on a further run, with no atom moved. All the others leave it out. In our tests on six compounds, our DFT code and VASP differed by 0.01 eV per atom on average in the coupling's effect on the formation energy.", "The hull is built from a list of measured and predicted phases of these elements, in the same method. Most of those were relaxed by a learned potential and then loosely by DFT, which in a few left the potential's cell as it was.", "A label such as I1 counts that element's sites, in the structure's order.", "Our list of phases has no other structure of this formula, so none was compared.", "The gap of a halide in r²SCAN+rVV10 is typically 25 to 35% too narrow, by our tests."], "values": {"formation_energy_eV_per_atom": -1.407, "energy_above_hull_meV_per_atom": 51, "cohesive_energy_eV_per_atom": 2.98, "band_gap_eV": 1.53, "gap_is_direct": false, "least_direct_gap_eV": 1.54, "density_g_per_cm3": 4.56, "volume_Å3_per_atom": 42.65, "magnetic_order": "none", "formation_energy_with_spin_orbit_eV_per_atom": -1.394, "band_gap_with_spin_orbit_eV": 1.46, "least_direct_gap_with_spin_orbit_eV": 1.48, "dimensions_of_bonding": 3, "is_polar": false, "nearest_neighbours_Å": {"I–I": 2.9, "Sr–I": 3.25}, "neighbours": {"Sr": "7 I at 3.25 to 3.60 Å", "I1": "1 I at 3.28 Å and 2 Sr at 3.28 and 3.31 Å", "I2": "3 Sr (1 at 3.25, 1 at 3.31 and 1 at 3.35 Å)", "I3": "2 I at 2.90 and 3.28 Å and 2 Sr at 3.42 and 3.60 Å"}, "lowest_mixture_of_other_formulas": [{"formula": "SrI2", "space_group": "Pnma", "share_of_atoms": 0.75, "formation_energy_eV_per_atom": -1.944, "structure_is_from": "the Materials Project"}, {"formula": "I2", "share_of_atoms": 0.25}], "energy_above_that_mixture_meV_per_atom": 51}, "structure": {"cell": {"a": 6.181, "b": 8.008, "c": 8.413, "alpha": 114.99, "beta": 111.05, "gamma": 93.33}, "sites": [["Sr", "2i", 0.1098, 0.3269, 0.223], ["I", "2i", 0.0644, 0.9243, 0.2462], ["I", "2i", 0.3301, 0.709, 0.6404], ["I", "2i", 0.385, 0.6336, 0.0993]], "relaxed_in": "r²SCAN+rVV10", "before_relaxation": {"source": "a calculated one from the Alexandria database", "space_group": "P-1", "cell": {"a": 6.179, "b": 8.25, "c": 8.723, "alpha": 113.81, "beta": 109.31, "gamma": 92.42}, "sites": [["Sr", "2i", 0.118, 0.3228, 0.2271], ["I", "2i", 0.0447, 0.915, 0.217], ["I", "2i", 0.3153, 0.6914, 0.6191], ["I", "2i", 0.37, 0.6277, 0.0839]]}}, "notes_on_the_results": {"notes": ["Through its 7 I, Sr shares edges with 4 Sr, and corners with 2 Sr.", "The formation energy is relative to fcc Sr (ferromagnetic in r²SCAN+rVV10, unlike the real metal; the moments lower that metal by about 8 meV per Sr atom) and solid I₂.", "No moments survive from a start with parallel spins.", "The band gap is indirect, from the zone-boundary point k = (0.5, 0.5, −0.5) to the zone-boundary point k = (0.5, 0, 0). The least direct gap lies at the zone-boundary point k = (0.5, 0.5, −0.5). Here k is in the reciprocal axes of the conventional cell."], "on_the_method": {"known_error": "On compounds with a large volume per atom in our tests, it missed measured formation enthalpies by 0.06 eV per atom and volumes by 1.7% on average. Its competing phases and elements may have used any of our builds. Put on one zero, their energies agreed within 0.13 meV per atom in nine of ten, but about one magnetic run in fifty ended in another state."}}, "run_times": {"relaxation_and_ground_state": ["The learned potential PET-MAD, first guess at the structure, which DFT may not use (8 atoms): 14 s on 4 vCPUs (AMD EPYC).", "Our DFT code, r²SCAN+rVV10 single point (8 atoms, 36 k-points, spin-polarised): 8 s on 16 vCPUs (AMD EPYC).", "Our DFT code, r²SCAN+rVV10 single point (8 atoms, 24 k-points): 11 s on 4 vCPUs (AMD EPYC).", "Our DFT code, r²SCAN+rVV10 relaxation, 3 runs (8 atoms): from 8 s (36 k-points, 2 steps) to 16 s (36 k-points, 10 steps) on 16 vCPUs (AMD EPYC), summing to 39 s.", "Our DFT code, r²SCAN+rVV10 single point with band energies, 4 runs (8 atoms, 36 k-points): from 9 s (bands at 146 k-points) to 12 s (bands at 60 k-points) on 16 vCPUs (AMD EPYC), summing to 41 s.", "Our DFT code, r²SCAN+rVV10+SOC single point with band energies (8 atoms, 24 k-points, bands at 13 k-points): 12 s on 16 vCPUs (AMD EPYC).", "Together these used 28 vCPU-minutes."]}}